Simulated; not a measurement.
{"formula": "Mg2Au3Zn", "space_group": "P4/mmm", "property": "Mössbauer parameters", "of": {"nucleus": "197Au"}, "method": {"name": "r²SCAN", "program": "dft", "known_error": "Those of linear gold(I) were 11 to 38% too small, and those of square-planar gold(III) up to 1.9 mm/s off, most of all where the measured one is near zero."}, "notes": ["Spin–orbit coupling is left out, which can move the gradients at and beside Au. In our tests it moved some heavy elements' by next to nothing, and Bi's in Bi₂Se₃ by over half.", "The line was fitted to shifts from −1.47 to +2.45 mm/s, so one outside that range may be further off."], "caution": "Some of these results are doubtful; see the notes after them.", "values": {"sites": {"Au1": {"isomer_shift_mm_per_s": null, "quadrupole_splitting_mm_per_s": 0.23}, "Au2": {"isomer_shift_mm_per_s": null, "quadrupole_splitting_mm_per_s": -0.25, "Vzz_1e21_V_per_m2": -2.39, "asymmetry": 0, "Vzz_axis": "along c (towards a neighbouring Au)"}}}, "structure": {"cell": {"a": 3.234, "c": 9.658}, "sites": [["Mg", "2g", 0, 0, 0.1722], ["Au", "1c", 0.5, 0.5, 0], ["Au", "2h", 0.5, 0.5, 0.3436], ["Zn", "1b", 0, 0, 0.5]], "relaxed_in": "r²SCAN", "starting_structure": "a calculated one from the Alexandria database"}, "ground_state": {"method": "r²SCAN", "program": "dft", "energy_above_hull_meV_per_atom": 3, "magnetic_order": "none"}, "notes_on_the_results": {"notes": ["The parameters are for atoms at rest. Velocities are for the γ ray of 77.3 keV. The splitting has the sign of eQVzz, for the ground level's tabulated quadrupole moment Q of +547 mb (Stone, IAEA, INDC(NDS)-0833, 2021). A site's number counts its element's sites in the structure's order.", "At Au1 the isomer shift comes out as +4.25 mm/s.", "At Au1, a coarser mesh of k-points changes the quadrupole splitting by 0.06 mm/s.", "So its gradient, in 10²¹ V/m², isn't given as a value: Vzz = +2.14 along c and η = 0.", "At Au2 the isomer shift comes out as +3.23 mm/s.", "At Au2, a coarser mesh of k-points changes the quadrupole splitting by 0.04 mm/s.", "By Löwdin's projections in the DFT code, Au1's d orbitals hold 9.83 electrons, and dxy + dx²−y² − (dxz + dyz)/2 − dz² is 0.00, with z along the axis of Vzz; Au2's d orbitals hold 9.81 electrons, and dxy + dx²−y² − (dxz + dyz)/2 − dz² is 0.00, with z along the axis of Vzz. These counts move charge from anions to cations, so they compare only between sites with like neighbours, and to about 0.03 electron. A positive imbalance makes Vzz more positive, but uneven p orbitals, which aren't counted, often outweigh it.", "The isomer shift is against a source in Pt, from the density at the nucleus by a straight line that is fitted to the measured shifts of 12 sites. It misses those by nearly a fifth of their range, so the shift isn't given as a value."]}, "run_times": {"this_property": ["r²SCAN single point with electric field gradients (6 atoms, 3,888 k-points): 82 s on 4 vCPUs (Intel Xeon).", "r²SCAN single point with electric field gradients on a coarser k-mesh as a check (6 atoms, 1,800 k-points): 20 s on 4 vCPUs (Intel Xeon).", "r²SCAN single point (6 atoms, 864 k-points): 14 s on 4 vCPUs (AMD EPYC).", "Together these used 7.7 vCPU-minutes."]}}